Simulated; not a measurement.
{"formula": "LiBaAgSiS4", "space_group": "I-4", "property": "spin–orbit splittings at the band edges", "method": {"name": "r²SCAN with spin–orbit coupling", "program": "dft", "known_error": "In our tests on 11 semiconductors with no atom heavier than tellurium, r²SCAN's split-off energies were typically 5% under the measured ones (in Carrier and Wei, arXiv:cond-mat/0403409), while its gaps are usually too narrow, and its spin splittings have had only one test against measurement (Sakano et al., arXiv:1205.3005)."}, "notes": ["The bands, and so the gap, were made self-consistent with spin–orbit coupling, with no atom moved.", "Coordinates of k are in the reciprocal axes of the conventional cell.", "The remaining notes are on the crystal's structure and ground state.", "r²SCAN puts Cu's and Ag's filled d levels too high, so such a compound's gap is typically 0.6 to 1.1 eV too narrow, and can close."], "structure": {"cell": {"a": 6.66, "c": 8.102}, "sites": [["Li", "2a", 0, 0, 0], ["Ag", "2b", 0, 0, 0.5], ["Ba", "2c", 0, 0.5, 0.25], ["Si", "2d", 0, 0.5, 0.75], ["S", "8g", 0.1776, 0.3073, 0.9009]], "relaxed_in": "r²SCAN", "starting_structure": "a calculated one from the Open Quantum Materials Database"}, "values": {"r²SCAN_gap_without_the_coupling_eV": 2.38, "r²SCAN_gap_with_the_coupling_eV": 2.37, "valence_top_at": "zone-boundary point k = (0, 0, 1)", "conduction_bottom_at": "zone-boundary point k = (0, 0, 1)", "valence_spin_splitting_meV": 0, "valence_spin_splitting_coefficient_α_eV_Å": "under 0.05", "conduction_spin_splitting_meV": 0, "conduction_spin_splitting_coefficient_α_eV_Å": "under 0.05"}, "ground_state": {"method": "r²SCAN", "program": "dft", "energy_above_hull_meV_per_atom": 0, "magnetic_order": "none"}, "notes_on_the_results": {"notes": ["Without the coupling, neither edge is a threefold level that lies clear of the other bands, so no split-off energy is given.", "Spins at the valence edge: the band's two branches lie within 1 meV of each other. Near the zone-boundary point k = (0, 0, 1) they have no splitting that is linear in k, or one with a coefficient under 0.05 eV Å. The fit gives about 0.036, which is too small to be resolved here.", "Spins at the conduction edge: the band's two branches lie within 1 meV of each other. Near the zone-boundary point k = (0, 0, 1) they have no splitting that is linear in k, or one with a coefficient under 0.05 eV Å. The fit gives about 0.015, which is too small to be resolved here."]}, "run_times": {"this_property": ["r²SCAN+SOC single point with band energies (8 atoms, 4×4×4 k-mesh, with a search for the band edges over many further k-points): 22 s on 16 vCPUs (Intel Xeon)."]}}